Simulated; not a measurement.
{"formula": "AlN", "crystal": "AlN", "space_group": "P6_3mc", "property": "how much a point defect lowers the lattice thermal conductivity", "of": {"defect": "Ni between the atoms", "charge": 2, "unpaired_electrons": 2, "masses_amu": {"Ni": 58.7}, "1e20_per_cm3_as_percent_of_the_atoms": 0.1}, "series": ["Defects between the atoms in AlN, at a charge of +2, as scatterers of heat", "Ni between the atoms in AlN, at each charge, as a scatterer of heat", "Ni between the atoms in different crystals, at a charge of +2, as a scatterer of heat"], "method": {"programs": "VASP 6.6.1 for the forces, phono3py 4.13 for three-phonon scattering and the Boltzmann equation, FourPhonon 1.3 for four-phonon scattering, and our own scripts for the sum over the three lowest branches, isotope scattering (by Tamura's formula), relaxations, force constants and T-matrix", "steps": ["The defect's spin and starting structure were taken from a separate search of ours in VASP, among several structures. By that search's energies in r²SCAN, set against HSE06's band edges, this is its stable charge for Fermi levels from 0 to 2 eV above the valence-band top, in a gap of 5.6 eV.", "It was relaxed in r²SCAN in supercells of 72 and 192 sites, and from r²SCAN's structure in HSE06 and in PBEsol in 72, each at that method's own lattice constants, in a uniform background charge, with its spin held. Since one k-point can distort a defect in the small supercell, r²SCAN relaxed it there with 3 symmetric ones, and the force that one alone then leaves was taken out of the other two methods' relaxations. Its distances and stretching constants are given for the large supercell in r²SCAN, and for the small one in the other two. ", "In each of those, force constants were calculated for the guest and its first neighbours, and for any far-moved or spin-bearing atoms and their neighbours, by moves of ±0.02 Å, with symmetry used for equivalent atoms. HSE06 and PBEsol take the change from the small supercell to the large one from r²SCAN. Further out, to about 9 Å, the change in the force constants comes from the defect's strain and the pure crystal's third-order constants.", "Each phonon's rate of scattering is the T-matrix's, which holds to all orders for one defect in an endless crystal (after Mingo and others, 2010). It's averaged over the defect's orientations, multiplied by the concentration, and added to the phonon's other rates. A rate that is given for a frequency is a weighted mean over the phonons within about 12% of it, each scaled to it as the fourth power (or within about 20% and as the square, for the pure crystal's). So near a sharp resonance it can be far from the rate at that very frequency. Mass and bonds interfere, so their separate parts don't add up to the whole. A resonance here is a frequency at which one scattering channel's phase shift rises through an odd multiple of π/2, where that channel scatters as strongly as it can. It may be sharp or very broad, and is counted only if the shift goes on by at least 0.1π before it falls back. The shifts are found with the crystal's spectrum smoothed over about 0.2% of its highest frequency, so a resonance that needs a sharper feature of that spectrum, such as a flat band's edge, isn't counted. In 200 tests on coarser grids of frequencies and wavevectors, 96% gave the same result within 3%. In the others the lowest resonance moved by up to 60%, or was found on only one grid.", "The pure crystal was relaxed in each method, at 0 K and with no thermal expansion. HSE06's was relaxed in r²SCAN with the hybrid's change in the forces and stress added, as found in a supercell of 72 atoms.", "Its harmonic force constants come from moving each atom by ±0.02 Å, in r²SCAN in a supercell of 192 atoms. HSE06's and PBEsol's are those, plus the method's own difference from r²SCAN in 72 atoms. Each supercell has one k-point, away from Γ, and a cutoff of 420 eV. The dipoles' long-range part has VASP's Born charges in PBEsol, and the electronic permittivity in r²SCAN from our DFT code. It's multiplied by 1.01 in HSE06 and 0.92 in PBEsol, as fitted to their distant force constants.", "Its third- and fourth-order constants were fitted to the forces in small, randomly shaken supercells, in r²SCAN and in PBEsol. HSE06 has no fit of its own. It takes r²SCAN's, with the third order multiplied by 0.99, the ratio of the two methods' cubic forces in one shaken supercell.", "The conductivity is the lattice's alone, with three-phonon, four-phonon and natural isotope scattering, and is a mean over directions unless one is named. Relaxation times were summed over a mesh of 10,625 wavevectors, except in the three lowest branches, which our own script summed over 6,000 distinct ones that crowd towards Γ. There the three- and four-phonon rates are interpolated, with the three-phonon ones near Γ calculated on meshes two and four times as fine. For longer waves than were calculated, both are taken to fall as the square of the frequency. What the full solution of the Boltzmann equation adds to the relaxation times' result was taken from a mesh of 2,025 wavevectors, and the tunnelling between branches was added."], "known_error": "This method missed our pass mark against measurements at 300 K. For 11 impurities that give few free carriers, r²SCAN's added thermal resistivity is typically off by a factor of 1.6, either way, where the mark was 1.5. The worst three are off by 2.5 to 3, and the conductivity itself typically by 22%. Of 21 pairs of their samples that differ clearly, 15 are in the right order. A twelfth impurity gave no result. No interstitial is in that check. It's much worse for dopants that give free carriers. For five in Si, 3C-SiC and GaN, the measured added resistivity is typically four times r²SCAN's, and can be far more, probably because the carriers' own scattering is left out. So these values aren't those of a crystal with that many free carriers. The change in the force constants is cut off beyond the nearest atoms, in every method alike. Against r²SCAN's own forces for a frozen sound wave, on ten dopants, that put the bonds' part of the scattering off by about 10% in the middle of the acoustic band, and by a typical factor of 1.5 (2.7 at worst) at the lowest frequencies tested, either way. Against published calculations of 12 defects, r²SCAN's added resistivity is within 40% for nine. For three shallow dopants it's about two to four times smaller than theirs, which we haven't explained."}, "results": {"r²SCAN": {"mean_conductivity_at_300_K_without_free_carriers_W_per_m_K": {"pure": 339, "1e17 per cm³": 338, "1e18 per cm³": 332, "1e19 per cm³": 284, "1e20 per cm³": 149, "1e21 per cm³": 48.2}, "defects_per_cm3_that_lower_it_by": {"a tenth": 5.4e+18, "half": 7.2e+19}, "with_1e20_defects_per_cm3": {"fall_at_300_K_percent": 56, "added_thermal_resistivity_at_300_K_m_K_per_kW": 3.8, "conductivity_at_300_K_with_part_of_the_scattering_W_per_m_K": {"the change of the bonds alone, as if the guest had no mass": 215}, "other_conductivities_W_per_m_K": {"across c, at 300 K": {"pure": 347, "with_defects": 152}, "along c, at 300 K": {"pure": 324, "with_defects": 143}, "at 200 K": {"pure": 724, "with_defects": 214}, "at 400 K": {"pure": 219, "with_defects": 116}, "at 600 K": {"pure": 129, "with_defects": 82.9}, "with boundaries that limit free paths to 20 nm, at 300 K": {"pure": 36.8, "with_defects": 26.8}, "with boundaries that limit free paths to 100 nm, at 300 K": {"pure": 103, "with_defects": 53.8}, "with boundaries that limit free paths to 1000 nm, at 300 K": {"pure": 227, "with_defects": 92.2}}, "below_which_half_of_the_heat_is_carried_by_relaxation_times_at_300_K": {"frequency_THz": {"pure": 5.4}, "free_path_nm": {"pure": 280}}, "mean_scattering_rates_of_phonons_at_300_K_per_ns": {"2 THz": {"by_the_defects": 0.75, "by_their_bonds_alone": 0.11, "in_the_pure_crystal": 3.2}, "3 THz": {"by_the_defects": 4.9, "by_their_bonds_alone": 0.65, "in_the_pure_crystal": 7.0}, "4 THz": {"by_the_defects": 22, "by_their_bonds_alone": 2.3, "in_the_pure_crystal": 13}, "6 THz": {"by_the_defects": 180, "by_their_bonds_alone": 37, "in_the_pure_crystal": 32}, "8 THz": {"by_the_defects": 120, "by_their_bonds_alone": 100, "in_the_pure_crystal": 63}, "12 THz": {"by_the_defects": 150, "by_their_bonds_alone": 140, "in_the_pure_crystal": 150}}}, "lowest_resonance": {"frequency_THz": 5.4}, "the_guest's_neighbours": [{"to": "3 N", "distance_Å": 2.05, "stretching_constant_eV_per_Å2": 5.7}, {"to": "3 Al", "distance_Å": 2.21, "stretching_constant_eV_per_Å2": 10.2}, {"to": "3 N", "stretching_constant_eV_per_Å2": 0.7}], "principal_stiffnesses_against_moving_that_atom_alone_eV_per_Å2": {"Ni": [13.2, 20.8, 20.8]}}, "HSE06": {"mean_conductivity_at_300_K_without_free_carriers_W_per_m_K": {"pure": 334, "1e17 per cm³": 334, "1e18 per cm³": 327, "1e19 per cm³": 281, "1e20 per cm³": 148, "1e21 per cm³": 47.9}, "defects_per_cm3_that_lower_it_by": {"a tenth": 5.6e+18, "half": 7.4e+19}, "with_1e20_defects_per_cm3": {"fall_at_300_K_percent": 56, "added_thermal_resistivity_at_300_K_m_K_per_kW": 3.8, "conductivity_at_300_K_with_part_of_the_scattering_W_per_m_K": {"the change of the bonds alone, as if the guest had no mass": 211}, "other_conductivities_W_per_m_K": {"across c, at 300 K": {"pure": 342, "with_defects": 151}, "along c, at 300 K": {"pure": 320, "with_defects": 143}, "at 200 K": {"pure": 712, "with_defects": 212}, "at 400 K": {"pure": 216, "with_defects": 116}, "at 600 K": {"pure": 127, "with_defects": 82.5}, "with boundaries that limit free paths to 20 nm, at 300 K": {"pure": 36.8, "with_defects": 26.7}, "with boundaries that limit free paths to 100 nm, at 300 K": {"pure": 102, "with_defects": 53.5}, "with boundaries that limit free paths to 1000 nm, at 300 K": {"pure": 224, "with_defects": 91.9}}, "below_which_half_of_the_heat_is_carried_by_relaxation_times_at_300_K": {"frequency_THz": {"pure": 5.3}, "free_path_nm": {"pure": 280}}, "mean_scattering_rates_of_phonons_at_300_K_per_ns": {"2 THz": {"by_the_defects": 0.78, "by_their_bonds_alone": 0.13, "in_the_pure_crystal": 3.3}, "3 THz": {"by_the_defects": 4.9, "by_their_bonds_alone": 0.74, "in_the_pure_crystal": 7.1}, "4 THz": {"by_the_defects": 21, "by_their_bonds_alone": 2.6, "in_the_pure_crystal": 14}, "6 THz": {"by_the_defects": 180, "by_their_bonds_alone": 47, "in_the_pure_crystal": 32}, "8 THz": {"by_the_defects": 120, "by_their_bonds_alone": 100, "in_the_pure_crystal": 65}, "12 THz": {"by_the_defects": 150, "by_their_bonds_alone": 140, "in_the_pure_crystal": 150}}}, "lowest_resonance": {"frequency_THz": 5.7}, "the_guest's_neighbours": [{"to": "3 N", "distance_Å": 2.04, "stretching_constant_eV_per_Å2": 5.9}, {"to": "3 Al", "distance_Å": 2.21, "stretching_constant_eV_per_Å2": 10.5}, {"to": "3 N", "stretching_constant_eV_per_Å2": 0.6}], "principal_stiffnesses_against_moving_that_atom_alone_eV_per_Å2": {"Ni": [14.1, 21.5, 21.5]}}, "PBEsol": {"mean_conductivity_at_300_K_without_free_carriers_W_per_m_K": {"pure": 308, "1e17 per cm³": 308, "1e18 per cm³": 301, "1e19 per cm³": 257, "1e20 per cm³": 133, "1e21 per cm³": 42.8}, "defects_per_cm3_that_lower_it_by": {"a tenth": 5.3e+18, "half": 7e+19}, "with_1e20_defects_per_cm3": {"fall_at_300_K_percent": 57, "added_thermal_resistivity_at_300_K_m_K_per_kW": 4.3, "conductivity_at_300_K_with_part_of_the_scattering_W_per_m_K": {"the change of the bonds alone, as if the guest had no mass": 192}, "other_conductivities_W_per_m_K": {"across c, at 300 K": {"pure": 314, "with_defects": 135}, "along c, at 300 K": {"pure": 297, "with_defects": 129}, "at 200 K": {"pure": 644, "with_defects": 187}, "at 400 K": {"pure": 201, "with_defects": 105}, "at 600 K": {"pure": 118, "with_defects": 75.7}, "with boundaries that limit free paths to 20 nm, at 300 K": {"pure": 35.5, "with_defects": 25.9}, "with boundaries that limit free paths to 100 nm, at 300 K": {"pure": 97.6, "with_defects": 51.2}, "with boundaries that limit free paths to 1000 nm, at 300 K": {"pure": 211, "with_defects": 85.9}}, "below_which_half_of_the_heat_is_carried_by_relaxation_times_at_300_K": {"frequency_THz": {"pure": 5.2}, "free_path_nm": {"pure": 260}}, "mean_scattering_rates_of_phonons_at_300_K_per_ns": {"2 THz": {"by_the_defects": 0.95, "by_their_bonds_alone": 0.15, "in_the_pure_crystal": 3.7}, "3 THz": {"by_the_defects": 6.5, "by_their_bonds_alone": 0.9, "in_the_pure_crystal": 7.8}, "4 THz": {"by_the_defects": 35, "by_their_bonds_alone": 3.2, "in_the_pure_crystal": 15}, "6 THz": {"by_the_defects": 160, "by_their_bonds_alone": 69, "in_the_pure_crystal": 36}, "8 THz": {"by_the_defects": 120, "by_their_bonds_alone": 110, "in_the_pure_crystal": 70}, "12 THz": {"by_the_defects": 140, "by_their_bonds_alone": 140, "in_the_pure_crystal": 180}}}, "lowest_resonance": {"frequency_THz": 5.0}, "the_guest's_neighbours": [{"to": "3 N", "distance_Å": 2.04, "stretching_constant_eV_per_Å2": 5.6}, {"to": "3 Al", "distance_Å": 2.22, "stretching_constant_eV_per_Å2": 9.8}, {"to": "3 N", "stretching_constant_eV_per_Å2": 0.2}], "principal_stiffnesses_against_moving_that_atom_alone_eV_per_Å2": {"Ni": [11.6, 19.0, 19.0]}}}, "structure": {"host": {"cell_in_Å": {"r²SCAN": {"a": 3.105, "c": 4.976}, "HSE06": {"a": 3.104, "c": 4.975}, "PBEsol": {"a": 3.113, "c": 4.982}}, "sites_in_r²SCAN": [["Al", "2b", 0.3333, 0.6667, 0.0017], ["N", "2b", 0.3333, 0.6667, 0.3833]], "starting_structure": "a measured one from the Crystallography Open Database"}, "the_guest's_place_in_r²SCAN_as_fractions_of_the_cell": [0.0, 0.0, 0.17], "nearby_atoms_in_r²SCAN_in_Å_from_the_guest_with_x_along_a_and_y_in_the_plane_of_a_and_b": [["Ni", 0.0, 0.0, 0.0], ["N", 1.53, -0.89, 1.03], ["N", 0.0, 1.77, 1.03], ["N", -1.53, -0.89, 1.03], ["Al", 1.72, -1.0, -0.97], ["Al", 0.0, 1.99, -0.97], ["Al", -1.72, -0.99, -0.97], ["N", 1.52, 0.88, -1.39], ["N", 0.0, -1.76, -1.39], ["N", -1.52, 0.88, -1.39], ["Al", 1.62, 0.93, 1.72], ["Al", 0.0, -1.87, 1.72], ["Al", -1.62, 0.93, 1.72]]}, "notes": {"on all the methods": ["These values are for this defect alone, spread at random, with no clusters or precipitates. The higher concentrations may be far more than the crystal can dissolve.", "A charged defect comes with free carriers or with other defects that balance its charge, and their own scattering is left out, as is any heat that carriers conduct. For a shallow dopant, the free carriers can scatter more than the dopant does.", "The charge's pull on the ions is included only within the supercell. In 16 tests in r²SCAN, carrying it on to 11 Å by Coulomb's law typically raised the added resistivity by about 10% (from −4 to +21%), so it's probably a little low here, unless other charges screen that pull. The rates at the lowest frequencies typically rose by half, and at most nearly threefold, while some others fell. In 56 more tests it moved the lowest resonance by over 10% in about a tenth, and at most by a factor of two.", "Scattering by the defect's spin, or by its hopping between equivalent distortions, is left out.", "Spin–orbit coupling is left out.", "In r²SCAN, the added resistivity at 1e20 per cm³ changes by 1.8% without the finest mesh of wavevectors, by relaxation times.", "The pure crystal's own force constants and scattering rates were calculated once beforehand, in 203 core-hours, which the runs below leave out.", "VASP prints its BRMIX warning once in a charged cell's first, rough run, since that starts from neutral atoms' density. That one is harmless."]}, "run_times": ["r²SCAN relaxation in VASP, 2 runs (73 to 193 atoms): 1,141 to 4,357 s each on 32 vCPUs (AMD EPYC, Intel Xeon).", "r²SCAN relaxation in VASP (73 atoms): 522 s on 16 vCPUs (Intel Xeon).", "r²SCAN force constants in VASP (73 atoms): 2,045 s on 16 vCPUs (Intel Xeon).", "the change in the force constants, and the supercell's stability, 4 runs: 1 to 3 s each on 4 vCPUs (AMD EPYC, Intel Xeon).", "r²SCAN force constants in VASP, 5 runs (193 atoms): 1,631 to 3,521 s each on 32 vCPUs (AMD EPYC, Intel Xeon).", "the T-matrix, and the Boltzmann equation in phono3py, 3 runs: 163 to 198 s each on 16 vCPUs (AMD EPYC, Intel Xeon).", "the scattering's phase shifts, for any resonances, 3 runs: 59 to 83 s each on 16 vCPUs (AMD EPYC, Intel Xeon).", "HSE06 relaxation in VASP (73 atoms): 861 s on 16 vCPUs (Intel Xeon).", "HSE06 single point, with the orbitals' phases, in VASP (73 atoms): 341 s on 16 vCPUs (Intel Xeon).", "HSE06 force constants in VASP, 3 runs (73 atoms): 1,267 to 2,430 s each on 16 vCPUs (AMD EPYC, Intel Xeon).", "PBEsol relaxation in VASP (73 atoms): 206 s on 16 vCPUs (AMD EPYC).", "PBEsol force constants in VASP (73 atoms): 1,053 s on 16 vCPUs (AMD EPYC)."]}